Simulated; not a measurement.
{"formula": "NiFeCl5", "space_group": "C2/c", "property": "Bader charges", "method": {"name": "r²SCAN+U+rVV10 (U = 2.4 eV on Ni and 2.5 eV on Fe), with Bader's analysis of the density", "program": "our DFT code", "known_error": "In our tests on over 100 crystals, our DFT code's and VASP's mean charges of an element differed by 0.01 e in the median, and by about 0.3 e at most, in perchlorates, where our DFT code's match a calculation with all the electrons."}, "notes": ["Sites are numbered by element in the order of the structure's list, and are given only where an element's atoms differ by 0.05 e or more.", "A Bader charge is not an oxidation state: in a salt it's usually smaller, and in an alloy it also counts how the atoms share the space.", "Our own script averages the atoms' charges, and gives any maximum of the density on a bond between two like atoms of a non-metal or metalloid to those atoms.", "The remaining notes are on the crystal's structure and ground state.", "In our tests on five chlorides and bromides, the gap in r²SCAN with a U was up to 1.5 eV too narrow.", "r²SCAN+U+rVV10 can choose the wrong magnetic order, or give one to a crystal that really has none."], "structure": {"cell": {"a": 7.41, "b": 11.166, "c": 8.621, "beta": 111.45}, "sites": [["Ni", "4a", 0, 0, 0], ["Fe", "4e", 0, 0.2941, 0.25], ["Cl", "4e", 0, 0.9163, 0.25], ["Cl", "8f", 0.1658, 0.1804, 0.1391], ["Cl", "8f", 0.1799, 0.4139, 0.4538]], "relaxed_in": "r²SCAN+U+rVV10 (U = 2.4 eV on Ni and 2.5 eV on Fe)", "starting_structure": "a calculated one from the Alexandria database"}, "values": {"mean_charges_e": {"Ni": 1.19, "Fe": 1.62, "Cl": -0.56}, "charges_of_unlike_sites_e": {"Cl1": -0.6, "Cl2": -0.54, "Cl3": -0.56}, "mean_basin_volumes_Å3": {"Ni": 10.2, "Fe": 10.9, "Cl": 28.4}}, "ground_state": {"method": "r²SCAN+U+rVV10", "program": "our DFT code", "energy_above_hull_meV_per_atom": 92, "magnetic_order": "ferrimagnetic"}, "run_times": {"this_property": ["Our DFT code, r²SCAN+U+rVV10 single point with Bader charges (14 atoms, 120 k-points, spin-polarised): 35 s on 16 vCPUs (AMD EPYC)."]}}